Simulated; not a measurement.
{"formula": "MgGeO3", "space_group": "Cmcm", "property": "lattice thermal conductivity", "of": {"temperature_K": 300}, "method": {"name": "the phonons' Boltzmann equation with three-phonon, four-phonon and isotope scattering, and wave-like tunnelling between branches, on forces from r²SCAN", "program": "The DFT code, phono3py 4.13 and FourPhonon 1.3, with our own scripts for the force constants", "known_error": "In our test of r²SCAN near 300 K on 7 crystals with such strongly damped phonons, it was typically a factor of 1.4 from the measured value, and mostly too low."}, "notes": ["The crystal is taken as perfectly ordered, and any mixing of its elements on one kind of site, as in a solid solution, would usually lower the conductivity, and greatly if their masses differ widely.", "The conductivity is a mean over directions, for the perfect lattice as it is at 0 K, whether or not that survives to this temperature.", "The force constants were fitted to the forces in 128 randomly displaced supercells, with Born charges found by perturbation theory with r²SCAN.", "The strongest bonds set the cubic forces' share, which says little of a loosely held atom.", "The carriers' medians are weighted by the heat that each mode carries, and that of the free path needn't be the product of the other two. These medians follow whichever modes still carry the heat, so more scattering can raise them.", "The carriers' speed along a direction is only its part that way, and the figures that name no direction are of the mean.", "Branches are counted from the lowest at each wavevector.", "The phonons' mesh has 1,050 wavevectors, and a listed mode's share of the heat is that of all its equivalent wavevectors together. The modes nearest Γ also stand for the longer waves that the mesh misses, so their shares, and those of the lowest frequencies, depend on the mesh. The four-phonon rates are sampled at random, so the lifetime and share of a mode that is scattered mostly that way can be far off.", "Tunnelling between branches is in the conductivity, and is left out of the shares of the heat and of the medians.", "The grains' walls are taken to scatter every phonon. The values by axis within one grain have the bulk crystal's tunnelling.", "An element's sites are numbered in the order in which the structure lists them.", "Wavevectors q are in the reciprocal axes of the conventional cell. After ≡ comes the shortest equivalent one.", "The remaining notes are on the crystal's structure and ground state.", "The gap in r²SCAN is typically 20 to 30% too narrow, by our tests."], "caution": "Some of these results are doubtful; see the notes after them.", "values": {"conductivity_W_per_m_K": 5.7, "conductivity_by_axis_W_per_m_K": {"a": 8.1, "b": 3.0, "c": 5.9}, "isotopically_pure_conductivity_W_per_m_K": 5.7, "conductivity_in_100_nm_grains_W_per_m_K": 4.8, "conductivity_by_axis_within_one_100_nm_grain_W_per_m_K": {"a": 7.0, "b": 2.4, "c": 5.1}, "frequency_below_which_heat_is_carried_in_100_nm_grains_cm-1": {"50%": 161, "90%": 440}, "percent_of_heat_by_the_lowest_three_branches_in_100_nm_grains": 46, "lattice_thermal_diffusivity_mm2_per_s": 1.7, "isochoric_heat_capacity_MJ_per_m3_K": 3.29, "heat_carriers": {"median_free_path_nm": 5.2, "median_speed_km_per_s": 4.3, "median_lifetime_ps": 1.1, "percent_of_heat_capacity_that_carries_half_the_heat": 2.3}, "heat_carriers_along_the_best_direction": {"median_speed_km_per_s": 4.3, "median_lifetime_ps": 0.92, "percent_of_heat_capacity_that_carries_half_the_heat": 1.9}, "heat_carriers_along_the_worst_direction": {"median_speed_km_per_s": 3.3, "median_lifetime_ps": 2.9, "percent_of_heat_capacity_that_carries_half_the_heat": 0.23}, "frequency_below_which_heat_is_carried_cm-1": {"50%": 121, "90%": 418}, "percent_of_heat_by_frequency_cm-1": {"0 to 100": 44, "100 to 200": 20, "200 to 300": 14, "300 to 400": 11, "400 to 500": 6, "500 to 600": 3, "over 600": 2}, "percent_of_heat_by_branch": {"1": 13, "2": 17, "3": 24, "4": 6, "5": 5, "6": 4, "7 to 30": 32}, "modes_that_carry_the_most_heat": [{"branch": 3, "at": "q = (1/15, 0, 0)", "equivalent_wavevectors": 2, "frequency_cm-1": 76, "speed_km_per_s": 9.5, "lifetime_ps": 15, "percent_of_heat": 4.7}, {"branch": 3, "at": "q = (1/15, 0, 1/7)", "equivalent_wavevectors": 4, "frequency_cm-1": 83, "speed_km_per_s": 8.5, "lifetime_ps": 7.9, "percent_of_heat": 3.1}, {"branch": 3, "at": "q = (0, 1/5, 0)", "equivalent_wavevectors": 2, "frequency_cm-1": 59, "speed_km_per_s": 8.1, "lifetime_ps": 15, "percent_of_heat": 3.0}, {"branch": 3, "at": "q = (0, 0, 1/7)", "equivalent_wavevectors": 2, "frequency_cm-1": 60, "speed_km_per_s": 8.6, "lifetime_ps": 13, "percent_of_heat": 2.9}, {"branch": 3, "at": "q = (1/15, 1/5, 1/7)", "equivalent_wavevectors": 8, "frequency_cm-1": 87, "speed_km_per_s": 7.4, "lifetime_ps": 2.9, "percent_of_heat": 1.6}, {"branch": 3, "at": "q = (1/15, 1/5, 0)", "equivalent_wavevectors": 4, "frequency_cm-1": 79, "speed_km_per_s": 8.8, "lifetime_ps": 3.3, "percent_of_heat": 1.4}, {"branch": 3, "at": "q = (0, 1/5, 1/7)", "equivalent_wavevectors": 4, "frequency_cm-1": 72, "speed_km_per_s": 7.2, "lifetime_ps": 4.9, "percent_of_heat": 1.3}, {"branch": 2, "at": "q = (1/15, 1/5, 0)", "equivalent_wavevectors": 4, "frequency_cm-1": 59, "speed_km_per_s": 6.9, "lifetime_ps": 4.4, "percent_of_heat": 1.2}], "heat_capacity_weighted_anharmonic_linewidth_percent_of_frequency": 5.3, "that_linewidth_without_four_phonon_scattering_percent": 3.1, "cubic_forces_at_classical_thermal_displacements_percent_of_harmonic": 12, "four_phonon_percent_of_heat_carrying_phonons_scattering": 23, "tunnelling_percent_of_conductivity": 12}, "structure": {"cell": {"a": 2.809, "b": 9.342, "c": 6.931}, "sites": [["Mg", "4c", 0, 0.26, 0.25], ["Ge", "4a", 0, 0, 0], ["O", "4c", 0, 0.9169, 0.25], ["O", "8f", 0, 0.3691, 0.5599]], "relaxed_in": "r²SCAN", "starting_structure": "a calculated one from the Materials Project"}, "ground_state": {"method": "r²SCAN", "program": "dft", "energy_above_hull_meV_per_atom": 140, "magnetic_order": "none"}, "notes_on_the_results": {"notes": ["The conductivity would be 43% higher without four-phonon scattering, and 1% higher in the relaxation-time approximation.", "Our own correction for the longest sound waves, which phono3py's mesh samples poorly, gives 9% of the conductivity.", "Tunnelling isn't calculated again for the mean values without four-phonon scattering, with one isotope of each element and in grains, but is held at 0.67 W/(m K).", "By the fitted force constants, the lowest optical mode at Γ is 128 cm⁻¹, moving the atoms mostly along a, with 80% of its kinetic energy on Ge and 20% on O (20% on O2); and the lowest mode of the waves that double the cell, at the zone-boundary point q = (1, 0, 0) ≡ (0, 1, 0), is 54 cm⁻¹, moving the atoms mostly along a, with 50% of its kinetic energy on Ge, 27% on O (16% on O2 and 12% on O1) and 23% on Mg.", "At 300 K its phonons are strongly damped. Heat then also shifts their frequencies, which is left out, and can change the value by a third or more.", "A separate calculation of its harmonic spectrum, by frozen waves, found no imaginary mode at its own wavevectors.", "The remaining notes are on the crystal's structure and ground state.", "The crystal lies 140 meV per atom above another structure of this formula, a measured one (COD 9000963) in space group C2/c."]}, "run_times": {"this_property": ["Drawing of randomly displaced supercells: 2 s on 4 vCPUs (AMD EPYC).", "r²SCAN single point, 132 runs: from 6 s (30 atoms, 2×2×2 k-mesh) to 29 s (50 atoms, 10 k-points) on 4 vCPUs (AMD EPYC), summing to 34 min.", "r²SCAN DFPT permittivity and Born charges with their ground state (10 atoms, 120 k-points, further k-points of its own for the field's response): 8 s on 16 vCPUs (AMD EPYC).", "phono3py and FourPhonon, phonon Boltzmann transport with three-phonon scattering and randomly sampled four-phonon processes, after a fit of force constants to given forces (10 atoms, 1,050 three-phonon q-points): 4.1 min on 16 vCPUs (AMD EPYC).", "Together these used 3.4 vCPU-hours."]}}